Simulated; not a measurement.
{"formula": "CsSrCrCl6", "space_group": "P312", "property": "magnetic ground state among collinear orders", "method": {"name": "r²SCAN+U+rVV10 (U = 1 eV on Cr)", "program": "dft", "known_error": "On oxides and halides with a U in our tests, it told rightly whether a magnet has a net moment or is an antiferromagnet in 158 of 184, missed measured ordered moments by 0.3 μB on average, and gave an order to 10 of 11 that really have none. Its competing phases and elements may have used any of our builds. Put on one zero, their energies agreed within 0.13 meV per atom in nine of ten, but about one magnetic run in fifty ended in another state."}, "notes": ["The moments are spins alone, and a site's is that within a sphere whose radius is about 0.4 of its atom's shortest bond.", "In our tests on five chlorides and bromides, the gap in r²SCAN with a U was up to 1.5 eV too narrow."], "caution": "Some of these results are doubtful; see the notes after them.", "structure": {"cell": {"a": 6.931, "c": 7.342}, "sites": [["Cs", "1a", 0, 0, 0], ["Sr", "1d", "1/3", "2/3", 0.5], ["Cr", "1f", "2/3", "1/3", 0.5], ["Cl", "6l", 0.3934, 0.0542, 0.6904]], "relaxed_in": "r²SCAN+U+rVV10 (U = 1 eV on Cr)", "starting_structure": "a calculated one from the Alexandria database"}, "values": {"magnetic_order": "ferromagnetic", "kind_of_order_is_decided_in_this_method": false, "net_moment_μB_per_formula_unit": 3.0, "magnetisation_T": 0.11, "site_moments_μB": {"Cr": 2.75}, "list_of_orders": [{"order": "spins opposed in none of the Cr–Cr pairs at 6.93 Å and all at 7.34 Å", "energy_meV_per_magnetic_atom": -0.1}, {"order": "spins opposed in 2/3 of the Cr–Cr pairs at 6.93 Å and all at 7.34 Å", "energy_meV_per_magnetic_atom": 0.0}, {"order": "spins opposed in 2/3 of the Cr–Cr pairs at 6.93 Å and none at 7.34 Å", "energy_meV_per_magnetic_atom": 0.0}, {"order": "parallel spins", "energy_meV_per_magnetic_atom": 0}]}, "ground_state": {"method": "r²SCAN+U+rVV10", "program": "dft", "energy_above_hull_meV_per_atom": 92}, "notes_on_the_results": {"notes": ["By their coarse meshes of k-points, the list's energies can be several meV off.", "The lowest orders that were compared lie within 1 meV per magnetic atom of each other, so in this method the crystal would order only below about 10 K, if at all, unless other pairs of spins couple more strongly.", "The magnetic order is undecided, since the lowest states are too close to rank with confidence. One of them has opposed spins and no net moment, and the values are for another.", "This is the lowest state found from five collinear starts. The list's distances and energies, per Cr, are from rougher runs with fewer k-points, on the structure relaxed from parallel spins. With the full k-points, and relaxed only where that promised a gain, the best other state lies within 0.1 meV per Cr of it. The gap depends on the order: in r²SCAN+U+rVV10 and on the same k-points, another state, with opposed spins and no net moment, has a gap that is 0.05 eV wider. The list leaves out the state without moments, which lies at +3366."]}}